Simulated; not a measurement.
{"formula": "TlPb2NpO8", "space_group": "Cmmm", "property": "Bader charges", "method": {"name": "r²SCAN, with Bader's analysis of the density", "program": "our DFT code", "known_error": "In our tests on over 100 crystals, our DFT code's and VASP's mean charges of an element differed by 0.01 e in the median, and by about 0.3 e at most, in perchlorates, where our DFT code's match a calculation with all the electrons."}, "notes": ["A Bader charge is not an oxidation state: in a salt it's usually smaller, and in an alloy it also counts how the atoms share the space.", "Our own script averages the atoms' charges, and gives any maximum of the density on a bond between two like atoms of a non-metal or metalloid to those atoms.", "Electrons between the atoms, as in an electride, count as an atom's unless the density has a maximum there.", "The values leave out spin–orbit coupling.", "The remaining notes are on the crystal's structure and ground state.", "A partly filled 5f shell has several states in r²SCAN, and a calculation can end in one that is up to 0.1 eV per atom above the lowest, with another gap and another ranking of the magnetic orders.", "The ground state's moments on neptunium are the spins alone, without the orbital moments that spin–orbit coupling brings. The real moments on neptunium, and their order, may be quite different, or they may vanish.", "r²SCAN can give a metal moments that are too large, or that the real one lacks, and can choose the wrong order."], "caution": "The crystal's structure or ground state is in some doubt; see the notes after the results.", "structure": {"cell": {"a": 7.063, "b": 7.224, "c": 6.935}, "sites": [["Tl", "2a", 0, 0, 0], ["Pb", "4l", 0, 0.5, 0.2502], ["Np", "2d", 0, 0, 0.5], ["O", "4g", 0.3043, 0, 0], ["O", "4h", 0.3003, 0, 0.5], ["O", "8n", 0, 0.1915, 0.2807]], "relaxed_in": "r²SCAN", "starting_structure": "a calculated one from the Alexandria database"}, "values": {"mean_charges_e": {"Tl": 1.62, "Pb": 2.04, "Np": 2.83, "O": -1.06}, "mean_basin_volumes_Å3": {"Tl": 17.0, "Pb": 15.4, "Np": 14.2, "O": 14.4}}, "ground_state": {"method": "r²SCAN", "program": "our DFT code", "energy_above_hull_meV_per_atom": 72, "magnetic_order": "ferromagnetic"}, "notes_on_the_results": {"notes": ["The remaining notes are on the crystal's structure and ground state.", "r²SCAN puts the filled 5f levels of neptunium too high and the empty ones too low, which can close a gap, and then makes its magnetic order unreliable. Such salts are usually insulators, so the real crystal may well have a gap."]}, "run_times": {"this_property": ["Our DFT code, r²SCAN single point with Bader charges (12 atoms, 490 k-points, spin-polarised): 44 s on 16 vCPUs (Intel Xeon)."]}}